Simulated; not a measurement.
{"formula": "MoSi2", "space_group": "P6_222", "property": "Seebeck coefficient against doping and temperature", "of": {"carriers": "holes"}, "method": {"name": "Boltzmann equation at a constant relaxation time, on r²SCAN's bands with spin–orbit coupling", "program": "The DFT code and BoltzTraP2 26.3.1", "known_error": "In our tests on 18 doped crystals with gaps under 1 eV in r²SCAN, it missed 76 measured coefficients by 24 μV/K in the median, and nine in ten by under 100."}, "notes": ["BoltzTraP2 interpolated the bands from 115 k-points that symmetry leaves distinct, and misses further points near the edges by about 2 meV.", "In an intermetallic compound of a transition metal, HSE06 can make the gap far too wide.", "Each mass is that of one parabolic band with as many holes and the same conductivity or Seebeck coefficient. Those are of the holes alone, and count the undoped crystal's own among them.", "The values without an axis are for grains of all orientations side by side.", "While one sign of carrier conducts, the coefficient depends on how the relaxation time changes with energy, and not on its length. The second set of values has scattering in proportion to the density of states, which in doped crystals missed measurements by more, nearly always falling short, and sometimes had the wrong sign.", "Doping only moves the Fermi level in the static crystal's bands, which is crude at 10²¹ per cm³. Phonon drag and polarons are left out, and whether the crystal can be so doped or so heated isn't calculated.", "The remaining notes are on the crystal's structure and ground state.", "A real form can lie above another if it is made at high pressure or temperature. DFT can also misrank two forms, as r²SCAN puts rutile above anatase, and hcp Co above bcc.", "In an intermetallic compound, boride, carbide or silicide of a transition metal, the gap in r²SCAN can be too wide as well as too narrow."], "caution": "Some of these results are doubtful; see the notes after them.", "structure": {"cell": {"a": 4.584, "c": 6.576}, "sites": [["Mo", "3c", 0.5, 0, 0], ["Si", "6i", 0.1639, 0.3278, 0]], "relaxed_in": "r²SCAN", "starting_structure": "a calculated one from the Materials Project"}, "values": {"net_doping_per_cm3": [1e+18, 1e+19, 1e+20, 1e+21], "seebeck_coefficient_microvolt_per_K": {"300 K": [128, 286, 127, 38], "600 K": [11, 82, 191, 80], "900 K": [33, 52, 165, 115]}, "seebeck_coefficient_with_scattering_by_density_of_states_microvolt_per_K": {"300 K": [69, 233, 87, 3], "600 K": [-16, 37, 133, 16], "900 K": [7, 18, 95, 37]}, "seebeck_coefficient_by_axis_microvolt_per_K": {"a": {"300 K": [98, 282, 125, 32], "600 K": [-22, 51, 184, 65], "900 K": [-8, 10, 136, 94]}, "c": {"300 K": [184, 291, 129, 47], "600 K": [77, 141, 203, 99], "900 K": [113, 129, 210, 138]}}, "conductivity_over_relaxation_time_1e18_per_ohm_m_s": {"300 K": [0.15, 0.57, 5.4, 43], "600 K": [1.6, 1.7, 5.2, 42], "900 K": [4.6, 4.7, 6.5, 39]}, "conductivity_over_relaxation_time_by_axis_1e18_per_ohm_m_s": {"a": {"300 K": [0.15, 0.54, 5.0, 37], "600 K": [1.6, 1.7, 4.8, 34], "900 K": [4.6, 4.6, 5.9, 31]}, "c": {"300 K": [0.16, 0.64, 6.1, 55], "600 K": [1.6, 1.8, 6.1, 56], "900 K": [4.8, 4.9, 7.7, 56]}}, "undoped_seebeck_coefficient_microvolt_per_K": {"300 K": -20, "600 K": 2, "900 K": 31}, "undoped_seebeck_coefficient_with_scattering_by_density_of_states_microvolt_per_K": {"300 K": -59, "600 K": -22, "900 K": 6}, "undoped_seebeck_coefficient_by_axis_microvolt_per_K": {"a": {"300 K": -52, "600 K": -30, "900 K": -10}, "c": {"300 K": 46, "600 K": 69, "900 K": 111}}, "undoped_conductivity_over_relaxation_time_1e18_per_ohm_m_s": {"300 K": 0.14, "600 K": 1.6, "900 K": 4.6}, "undoped_conductivity_over_relaxation_time_by_axis_1e18_per_ohm_m_s": {"a": {"300 K": 0.15, "600 K": 1.7, "900 K": 4.6}, "c": {"300 K": 0.14, "600 K": 1.6, "900 K": 4.7}}, "undoped_carriers_of_each_sign_per_cm3": {"300 K": 1.2e+18, "600 K": 1.5e+19, "900 K": 5.2e+19}, "fermi_level_below_the_valence_band_top_eV": {"300 K": [-0.07, -0.02, 0.07, 0.3], "600 K": [-0.08, -0.06, 0.03, 0.28], "900 K": [-0.08, -0.07, 0.0, 0.25]}, "conductivity_mass_in_electron_masses": {"300 K": [0.51, 0.51, 0.53, 0.66], "600 K": [0.54, 0.55, 0.56, 0.68], "900 K": [0.6, 0.6, 0.61, 0.72]}, "seebeck_mass_in_electron_masses": {"300 K": [1.0, 1.0, 1.0, 1.3], "600 K": [1.1, 1.1, 1.1, 1.4], "900 K": [1.2, 1.2, 1.2, 1.4]}, "highest_power_factor_over_relaxation_time_1e10_W_per_m_K2_s": {"300 K": 8.6, "600 K": 27, "900 K": 52}, "doping_at_that_power_factor_per_cm3": {"300 K": 1e+20, "600 K": 1e+21, "900 K": 1e+21}, "seebeck_coefficient_at_that_power_factor_microvolt_per_K": {"300 K": 129, "600 K": 80, "900 K": 115}, "with_a_coefficient_of_at_least_100_microvolt_per_K": {"highest_power_factor_over_relaxation_time_1e10_W_per_m_K2_s": {"600 K": 25}, "doping_at_that_power_factor_per_cm3": {"600 K": 5e+20}, "seebeck_coefficient_at_that_power_factor_microvolt_per_K": {"600 K": 101}}, "gap_of_these_bands_eV": 0.15}, "ground_state": {"method": "r²SCAN", "program": "dft", "energy_above_hull_meV_per_atom": 30, "magnetic_order": "none"}, "notes_on_the_results": {"notes": ["The undoped crystal's own electrons and holes change the coefficient by 10 μV/K or more up to 10¹⁹ per cm³ at 300 K, up to 10²⁰ at 600 K and up to 10²⁰ at 900 K, and the second set's often at heavier doping and lower temperature too. Those values hang on the gap, and on giving electrons and holes the same relaxation time. HSE06 gives these bands a gap of 0.54 eV.", "The bands have a gap of 0.15 eV, against a gap of 0.16 eV without spin–orbit coupling.", "Within 0.3 eV of their top, the valence bands have maxima at L (3 valleys). Valleys with a barrier of under 15 meV between them count as one.", "The undoped values hang on the gap, and the coefficient above all on the assumption that electrons and holes have the same relaxation time. At 600 K the two sets disagree even in its sign, so the bands alone don't settle it.", "The highest power factor is sought among the dopings of 10¹⁷ to 10²¹ per cm³ that give the coefficient the carriers' own sign, and leave the Fermi level within 0.5 eV of the gap. At 600 and 900 K it is still rising at one of those limits. At 600 K its coefficient is under 100 μV/K in size, so the carriers' own conduction of heat would leave a poor thermoelectric.", "The remaining notes are on the crystal's structure and ground state.", "The crystal lies 30 meV per atom above another structure of this formula, a measured one (COD 1010282) in space group I4/mmm."]}, "run_times": {"this_property": ["r²SCAN+SOC single point with band energies, 3 runs (9 atoms, 245 k-points): from 9 s (bands at 40 k-points) to 19 s (bands at 95 k-points) on 16 vCPUs (AMD EPYC), summing to 39 s.", "BoltzTraP2, band interpolation and Boltzmann transport (9 atoms, 12 bands, 115 irreducible k-points): 7 s on 4 vCPUs (AMD EPYC).", "BoltzTraP2, band interpolation and search for valleys (9 atoms, 12 bands, 115 irreducible k-points): 3 s on 4 vCPUs (AMD EPYC).", "Together these used 11 vCPU-minutes."]}}